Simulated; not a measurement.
{"formula": "La4Ni3O10", "space_group": "Cmce", "property": "relaxed structure and ground state", "method": {"name": "RPBE", "program": "dft", "in_general": "The crystal is relaxed with density functional theory in a plane-wave PAW code, using RPBE, a GGA functional, with spin. DFT starts from a learned potential's guess (PET-MAD or PET-OMat) where that lies near the starting structure, and from the starting structure too where the guess goes far. A few collinear magnetic orders are tried wherever a moment survives, and the relaxation keeps the starting symmetry unless such an order lowers it. All this is at 0 K, for perfectly ordered crystals, without zero-point energy, spin–orbit coupling, a Hubbard U or long-range dispersion forces."}, "caution": "Some of these results are doubtful; see the notes after them.", "structure": {"cell": {"a": 5.465, "b": 28.475, "c": 5.599}, "sites": [["La", "8f", 0, 0.0681, 0.494], ["La", "8f", 0, 0.1993, 0.4844], ["Ni", "4a", 0, 0, 0], ["Ni", "8f", 0, 0.1381, 0.9943], ["O", "8e", 0.25, 0.0124, 0.25], ["O", "8e", 0.25, 0.131, 0.25], ["O", "8e", 0.25, 0.3503, 0.25], ["O", "8f", 0, 0.0685, 0.9251], ["O", "8f", 0, 0.2176, 0.0553]], "relaxed_in": "RPBE", "starting_structure": "a measured one from the Crystallography Open Database", "before_relaxation": {"space_group": "Cmce", "cell": {"a": 5.413, "b": 27.96, "c": 5.462}, "sites": [["La", "8f", 0, 0.0674, 0.4985], ["La", "8f", 0, 0.1997, 0.4908], ["Ni", "4a", 0, 0, 0], ["Ni", "8f", 0, 0.138, 0.9963], ["O", "8e", 0.25, 0.0057, 0.25], ["O", "8e", 0.25, 0.1338, 0.25], ["O", "8e", 0.25, 0.3549, 0.25], ["O", "8f", 0, 0.0689, 0.9553], ["O", "8f", 0, 0.2147, 0.0301]]}}, "values": {"volume_Å3_per_atom": 12.81, "density_g_per_cm3": 6.8, "formation_energy_eV_per_atom": -2.174, "band_gap_eV": 0.17, "least_direct_gap_eV": 0.2, "magnetic_order": "antiferromagnetic", "net_spin_moment_μB_per_formula_unit": 0.0, "largest_atomic_spin_moment_μB": 1.11}, "measured": ["Measured at an unlisted temperature: a = 5.413 Å, b = 27.960 Å and c = 5.462 Å (Ling et al., Journal of Solid State Chemistry 152, 517, 2000; COD 1521522). The relaxed volume is 5.4% larger. In the measured cell, the relaxed fractional coordinates put every atom within 0.19 Å of its measured place."], "notes_on_the_results": {"notes": ["Relaxed La₄Ni₃O₁₀: space group Cmce, 34 atoms in the primitive cell, 12.81 Å³ per atom, 6.80 g/cm³", "Neighbours: La1 has 11 O at 2.41 to 3.05 Å [1 more O at 3.19 Å]. La2 has 8 O at 2.40 to 2.79 Å [1 more O at 3.24 Å]. Ni1 has 6 O at 1.99 Å [NiO₆ octahedron, angles 87 to 93°]. Ni2 has 6 O (5 at 1.96 to 2.02 and 1 at 2.29 Å) [NiO₆ octahedron, uneven bonds]. O1 and O3 have 2 Ni at 1.96 to 1.99 Å (160 to 161° apart) and 4 La (2 at 2.47 to 2.50 and 2 at 3.03 to 3.05 Å). O2 has 2 Ni at 1.99 Å (168° apart) and 4 La (2 at 2.64 and 2 at 2.71 Å). O4 has 2 Ni at 1.99 and 2.02 Å (157° apart) and 3 La (1 at 2.41 and 2 at 2.77 Å). O5 has 1 Ni at 2.29 Å and 4 La (1 at 2.40, 1 at 2.46 and 2 at 2.79 Å). The shortest La–Ni distance is 3.24 Å, La–La 3.74 Å and Ni–Ni 3.87 Å.", "DFT ends in this structure from the starting structure. From a learned potential's guess it ends in another form, which isn't clearly lower.", "Formation energy: −2.174 eV per atom, from double hcp La (space group P6_3/mmc), ferromagnetic fcc Ni (space group Fm-3m) and O₂ molecules.", "Magnetism: antiferromagnetic, with no net moment. Spins are parallel out to 3.87 Å, and opposed in all of the Ni1–Ni2 pairs at 3.93 Å and in all of the Ni2–Ni2 pairs at 3.96 Å. The pairs that O bridges at over 140° are Ni–O–Ni at 3.87 Å (161°), all parallel; and Ni–O–Ni at 3.93 Å (157°) and 3.96 Å (168°), all opposed. The moments within atomic spheres, whose radii are about 0.4 of each atom's shortest bond and so grow with it, are Ni1 ±1.04 and 0.00; Ni2 ±1.11 and ±0.70; O5 ±0.07 and ±0.03 μB.", "This is the lowest state found from 29 collinear starts. On one structure close to the final one, rougher runs with fewer k-points give the states these energies in meV per magnetic atom, by the share of pairs that are opposed: this order (none of Ni2–Ni2 at 3.87 Å, all of Ni1–Ni2 at 3.93 Å, all of Ni2–Ni2 at 3.96 Å and half at 6.93 Å), −49; none of Ni2–Ni2 at 3.87 Å, all of Ni1–Ni2 at 3.93 Å, none of Ni2–Ni2 at 3.96 Å and none at 6.93 Å, −4.3; none of Ni2–Ni2 at 3.87 Å, none at 3.96 Å and all at 6.93 Å (1.0 μB on only 2/3 of the Ni), −0.1; parallel (1.0 μB on only 2/3 of the Ni), 0. With each relaxed and with the full k-points, this state lies 45 meV per magnetic atom below the state that parallel spins led to. Some spins of a parallel start turned over by themselves, so there is no relaxed parallel state to compare with. The list leaves out further states, from +4.1 up. The atoms that count as magnetic here are 5/6 of the Ni.", "This order shifts atoms by up to 0.04 Å, which is averaged out in the structure above. Before that averaging, half of Ni2 has 6 O at 1.99 to 2.26 Å and half has 6 O (5 at 1.94 to 2.03 and 1 at 2.32 Å); half of Ni1 has 6 O (2 at 2.01 and 4 at 2.02 Å) and half has 6 O (4 at 1.96 and 2 at 1.98 Å).", "Band gap (RPBE): 0.17 eV, indirect. The least direct gap is 0.20 eV. That is in the zone of the magnetic cell, which is twice as large as the crystal's primitive cell and folds its bands."]}, "run_times": {"this_calculation": ["The learned potential PET-OMat, first guess at the structure, which DFT may not use (34 atoms): 14 s on 4 vCPUs (AMD EPYC).", "RPBE single point, 4 runs (34 atoms): from 15 s (60 k-points, light settings) to 64 s (36 k-points, spin-polarised) on 4 vCPUs (Intel Xeon), summing to 2.4 min.", "RPBE single point, 44 runs (spin-polarised): from 10 s (34 atoms, 60 k-points, light settings) to 4.9 min (68 atoms, 120 k-points) on 16 vCPUs, summing to 39 min.", "RPBE relaxation, 11 runs (spin-polarised): from 70 s (34 atoms, 100 k-points, 14 steps) to 38 min (68 atoms, 120 k-points, 12 steps) on 16 vCPUs, summing to 90 min.", "RPBE relaxation, 2 runs (34 atoms, 40 k-points, spin-polarised, 8 steps): 4.1 to 5.4 min each on 16 vCPUs.", "RPBE single point, 20 runs (spin-polarised, light settings): from 22 s (34 atoms, 60 k-points) to 23 min (68 atoms, 30 k-points) on 16 vCPUs, summing to 65 min.", "RPBE single point with band energies, 2 runs (68 atoms, 60 k-points, spin-polarised): 76 s (bands at 25 k-points) and 2.2 min (bands at 63 k-points) on 16 vCPUs (AMD EPYC).", "Together these used 55 vCPU-hours."]}}